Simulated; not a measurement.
{"formula": "PbAlO(BO3)", "space_group": "Pnma", "property": "the elastic constants, and the bulk, shear and Young's moduli, in a hybrid", "method": {"name": "small strains in a hybrid, starting from the crystal as relaxed in HSEsol", "program": "dft", "run_in": "HSEsol", "as_run": ["The DFT code strained the relaxed crystal in HSEsol. Its stresses are corrected for a coarse k-mesh by runs of r²SCAN."], "by_quantity": ["bulk modulus: HSEsol, Hill's mean"], "in_general": "The crystal is strained slightly along each independent direction, in the hybrid that relaxed it and its own magnetic order. Each cell's atoms are relaxed on a coarse k-mesh, and r²SCAN's change of stress on a fine one corrects for that, except in a magnetic or correlated insulator, or where a strain nearly closes r²SCAN's gap. The moduli are Hill's means at 0 K. The DFT code relaxes the crystal and each strained cell's atoms, and gives the stresses. Our own scripts combine them and fit the constants."}, "notes": ["The DFT code strained the relaxed crystal in HSEsol. Its stresses are corrected for a coarse k-mesh by runs of r²SCAN."], "caution": "Some of these results are doubtful; see the notes after them.", "values": {"bulk_modulus_in_GPa": 89, "shear_modulus_in_GPa": 55, "Young's_modulus_in_GPa": 136}, "structure": {"cell": {"a": 7.012, "b": 5.705, "c": 7.939}, "sites": [["Pb", "4c", 0.072, 0.25, 0.363], ["Al", "4a", 0, 0, 0], ["B", "4c", 0.2712, 0.25, 0.7579], ["O", "4c", 0.1626, 0.25, 0.9011], ["O", "4c", 0.4018, 0.25, 0.387], ["O", "8d", 0.1718, 0.5432, 0.1853]], "relaxed_in": "HSEsol", "starting_structure": "a measured one from the Crystallography Open Database"}, "notes_on_the_results": {"notes": ["Elastic constants in GPa (atoms relaxed under strains of about 1%, x along a and y in the plane of a and b): C₁₁ = 89.4, C₁₂ = 39.5, C₁₃ = 86.5, C₂₂ = 251, C₂₃ = 73.7, C₃₃ = 152, C₄₄ = 94.9, C₅₅ = 82.7, C₆₆ = 65.2.", "A polycrystal, by Hill's mean: bulk modulus 89.3 GPa, shear modulus 54.8 GPa, Young's modulus 136 GPa, Poisson's ratio 0.25. The crystal is so anisotropic that the mean is only a rough guide, since Reuss's and Voigt's bounds put the shear modulus between 41.5 and 68.1 GPa.", "Held at HSEsol's lattice and not its own, and with its atoms relaxed, r²SCAN gives a bulk modulus of 97.7 GPa and a shear modulus of 55.5 GPa."]}, "run_times": {"this_calculation": ["r²SCAN relaxation in a fixed cell for the elastic constants, 7 runs (28 atoms, 72 k-points): from 17 s to 75 s (both of those: 6 steps) on 16 vCPUs, summing to 4.2 min.", "HSEsol relaxation in a fixed cell for the elastic constants, 6 runs (28 atoms, 12 k-points): from 2.4 min (4 steps) to 5.7 min (6 steps) on 16 vCPUs, summing to 23 min.", "r²SCAN single point for the elastic constants, 6 runs (28 atoms, 12 k-points): 7 to 8 s each on 4 vCPUs (AMD EPYC), summing to 45 s.", "r²SCAN single point for the elastic constants, 6 runs (28 atoms, 72 k-points): 6 to 12 s each on 16 vCPUs, summing to 60 s.", "Together these used 7.6 vCPU-hours."]}}